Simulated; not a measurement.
{"formula": "RbPu2F8", "space_group": "C2/m", "property": "magnetic ground state among collinear orders", "method": {"name": "r²SCAN+U (U = 1 eV on Pu)", "program": "dft", "known_error": "Our tests don't give its error for the magnetic order of a compound of Np or Pu, and it can choose the wrong order, or give one to a crystal that really has none."}, "notes": ["The moments are spins alone, and a site's is that within a sphere whose radius is about 0.4 of its atom's shortest bond.", "The values with spin–orbit coupling rest on a further run, with no atom moved and the spins started along c. All the others leave it out. A small change in an actinide's spin doesn't show that the coupling matters little.", "The polarisation is averaged over about 0.1 eV.", "The moments on plutonium are the spins alone, without the orbital moment, which opposes the spin and is usually as large or larger. The real moments on plutonium, and their order, may be quite different, or they may vanish."], "caution": "Some of these results are doubtful; see the notes after them.", "values": {"magnetic_order": "ferromagnetic", "kind_of_order_is_decided_in_this_method": false, "net_moment_μB_per_formula_unit": 9.0, "magnetisation_T": 0.61, "site_moments_μB": {"Pu": 4.02}, "spin_polarisation_at_fermi_level_percent": 100, "whole_band_gap_of_the_insulating_spin_eV": 6.07, "with_spin_orbit": {"sizes_of_spin_moments_μB": {"Pu": 3.86}, "net_spin_moment_μB_per_formula_unit": 8.68}, "without_it_on_the_same_k_points": {"sizes_of_spin_moments_μB": {"Pu": 4.02}, "net_spin_moment_μB_per_formula_unit": 9.0}, "list_of_orders": [{"order": "parallel spins", "energy_meV_per_magnetic_atom": 0}, {"order": "spins opposed in none of the Pu–Pu pairs at 3.87 Å, none at 3.93 Å and all at 4.43 Å", "energy_meV_per_magnetic_atom": 1.6}, {"order": "spins opposed in none of the Pu–Pu pairs at 3.87 Å, all at 3.93 Å and none at 4.43 Å", "energy_meV_per_magnetic_atom": 2.8}, {"order": "spins opposed in none of the Pu–Pu pairs at 3.87 Å, all at 3.93 Å and all at 4.43 Å", "energy_meV_per_magnetic_atom": 4.1}]}, "structure": {"cell": {"a": 7.136, "b": 11.02, "c": 4.433, "beta": 98.58}, "sites": [["Rb", "2a", 0, 0, 0], ["Pu", "4h", 0, 0.3244, 0.5], ["F", "4g", 0, 0.2647, 0], ["F", "4i", 0.3951, 0, 0.2407], ["F", "8j", 0.1904, 0.1479, 0.5725]], "relaxed_in": "r²SCAN+U (U = 1 eV on Pu)", "starting_structure": "a calculated one from the Alexandria database"}, "ground_state": {"method": "r²SCAN+U", "program": "dft", "energy_above_hull_meV_per_atom": 0}, "notes_on_the_results": {"notes": ["By their coarse meshes of k-points, the list's energies can be several meV off.", "The magnetic order is undecided, since the lowest states are too close to rank with confidence. One of them has opposed spins and no net moment, and the values are for another. The pairs that F bridges at over 140° are Pu–F–Pu at 4.43 Å (147°).", "This is the lowest state found from eight collinear starts. The list's distances and energies, per Pu, are from rougher runs with fewer k-points, on the structure relaxed from parallel spins. With the full k-points, and relaxed only where that promised a gain, the best other state lies 1.5 meV per Pu higher. The list leaves out further states, from +7.3 up.", "An order of the f orbitals shifts atoms by up to 0.03 Å, which is averaged out in the structure that is given. Before that averaging, Pu has 8 F at 2.29 to 2.38 Å.", "The electrons with a U may settle in several states, and this is the lowest that a search found in this cell. The orbitals with a U have less symmetry than the starting structure, and the atoms were free to follow. A run that starts from free atoms' orbitals, with high parallel spins, ends instead in another metallic state. That lies 15 meV per atom above the lowest state that a search of the orbitals finds, with both on a starting guess that a learned potential had relaxed and DFT hadn't.", "The ground state's Fermi level lies about 0.1 eV above a gap of about 1.4 eV, with 1 electron between them for every 11 atoms, and less than 0.1 eV below a gap of about 0.7 eV, with 1 hole between them for every 11 atoms. It is a half-metal, with its gap in the minority spin.", "The crystal comes out as a metal with its U, which suits insulators: a U favours moments, and an order of charges or orbitals that would open a gap can be missed."]}}